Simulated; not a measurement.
{"formula": "Ag3Au2Br8", "space_group": "P-1", "property": "orbital make-up of the electronic states", "method": {"name": "r²SCAN+rVV10, with Löwdin's projections of the states", "program": "our DFT code", "known_error": "In our tests on 61 crystals, our DFT code and VASP agreed within 0.05 eV on a centre and 1 point on a share nine times in ten, but another choice of orbitals often changes a share by 10 to 60% of itself, and typically moves a centre by 0.1 eV, or by 0.3 for an early metal's d and 0.7 for a metal's p."}, "notes": ["Our DFT code projects the states on free atoms' orbitals, made orthogonal by Löwdin's method, and our own script averages over energy, so counts and shares are approximate.", "A shell's centre is the mean energy of the middle 80% of its filled states, over all its element's atoms, and its marks are the means around their 10% and 90% points. Its count includes its share of the bonds, so a formally empty shell has one too.", "Energies are from the Fermi level, and states are counted down to −12 eV, or −17 for Br 4p. A shell may have gaps between its marks, so its centre is a mean and needn't be a level. Weight in a distant band can pull a mark far out, and the centre too.", "Densities of states are of both spins, and are converged to about 5%, except beside narrow peaks and in dips. Those at the Fermi level are averaged over about 0.1 eV, so beside a steep edge they take in its tail.", "The rest of the states lies in shells that aren't named, such as most elements' outer s, or in no orbital, as between the atoms. Most metals' empty p shells aren't projected on, so their neighbours' counts and shares take in part of that weight.", "These states are calculated without spin–orbit coupling, which would split Au 5d and Br 4p."], "caution": "The crystal's structure or ground state is in some doubt; see the notes after the results.", "structure": {"cell": {"a": 7.185, "b": 7.367, "c": 9.384, "alpha": 106.48, "beta": 117.09, "gamma": 111.21}, "sites": [["Ag", "1a", 0, 0, 0], ["Ag", "2i", -0.1729, 0.6749, 0.5271], ["Au", "2i", 0.0868, 0.6892, 0.2493], ["Br", "2i", 0.1537, 0.1319, 0.774], ["Br", "2i", 0.3129, 0.4949, 0.266], ["Br", "2i", 0.3921, 0.9917, 0.245], ["Br", "2i", 0.2299, 0.6263, 0.7621]], "relaxed_in": "r²SCAN+rVV10", "starting_structure": "a calculated one from the Alexandria database"}, "values": {"filled_shells": {"Ag 4d": {"electrons_per_atom": 9.9, "centre_eV": -2.87, "lower_mark_eV": -4.1, "upper_mark_eV": -1.4}, "Au 5d": {"electrons_per_atom": 9.4, "centre_eV": -4.33, "lower_mark_eV": -6.0, "upper_mark_eV": -2.4}, "Br 4p": {"electrons_per_atom": 5.4, "centre_eV": -3.16, "lower_mark_eV": -5.6, "upper_mark_eV": -1.1}}, "states_at_the_fermi_level_per_eV_per_atom": 0.28, "mean_states_per_eV_per_atom_in_ranges_from_the_fermi_level": {"−1.5 to 0 eV": 0.58, "−0.3 to 0 eV": 0.21, "0 to 0.3 eV": 0.25, "0 to 1.5 eV": 0.15}, "shares_at_the_fermi_level_percent": {"Br 4p": 63, "Au 5d": 29, "Ag 4d": 3, "the rest": 5}, "states_at_the_fermi_level_per_eV_per_atom_of_its_element": {"Ag 4d": 0.04, "Au 5d": 0.53, "Br 4p": 0.28}}, "ground_state": {"method": "r²SCAN+rVV10", "program": "our DFT code", "energy_above_hull_meV_per_atom": 37, "magnetic_order": "none"}, "notes_on_the_results": {"notes": ["Within 1.5 eV of the Fermi level the density of states, per eV and atom and averaged over about 0.1 eV, is highest (1.33) at the lower end of that range. Within 1.5 eV of the Fermi level it is lowest (0.000) at +1.40 eV.", "The remaining notes are on the crystal's structure and ground state.", "The crystal's relaxation moved far from the starting structure.", "The crystal's strongest bonds, judged by their lengths, formed layers before its relaxation, and now form a three-dimensional network.", "In our runs, under 1% of the halogen-rich crystals that began from a measured structure were metals without moments. So the real crystal may distort, split its valences or take moments, and have a gap, though HSE06 seldom opened one in such a metal's own structure."]}, "run_times": {"this_property": ["Our DFT code, r²SCAN+rVV10 single point with density of states (13 atoms, 180 k-points, 10×10×10 k-mesh for the density of states): 2.0 min on 16 vCPUs (Intel Xeon)."]}}